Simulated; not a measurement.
{"step": "CHNH* → CNH* + H*", "face": "RuAl(100)", "about": "Part of a network of reactions for the thermal atomic layer deposition of RuAl on itself. The slab was cut from the crystal at rev-vdW-DF2's lattice (a = 2.993 Å), and is 8.8 Å thick, with its lowest 57% of atoms held and Al outermost. In rev-vdW-DF2 it had the lowest surface energy of 8 endings of 5 low-index faces that aren't polar, each in its smallest cell, at chemical potentials midway between those of the film's equilibria with its two neighbouring solids. In rev-vdW-DF2's tests of this slab with Cl, CO and an adatom, a finer k-mesh than the energies' moved an energy of adsorption by up to 0.02 eV (0.9%), a wider cell (where the site was the same) by 0.02 eV (0.9%), and more held layers by 0.02 eV (1.2%), where the percentages are of those energies' mean size.", "method": "Plane-wave PAW DFT in our DFT code. rev-vdW-DF2 made the structures and vibrations, from starts that learned potentials proposed, and r²SCAN+rVV10, optB88-vdW and RPBE are single points on those structures. optB88-vdW is close kin to rev-vdW-DF2, so their agreement shows little, and RPBE has no dispersion, so it binds large fragments too weakly. A star marks what is adsorbed. Each fragment is alone in its cell on a clean face, where a film that grows is crowded and rough. Energies are electronic, with no zero-point energy unless they say so. The slab is Al48Ru36, with its lowest 48 atoms held, in a cell of 1.07 nm² by 25 Å, with a dipole correction. Its k-mesh is 2×2 shifted for structures and 3×3 for energies, which are extrapolated from a Gaussian smearing of 0.2 eV. Each energy had a search for lower electronic states. rev-vdW-DF2's also tested for a magnet, and the other methods have spin only where it found one. Wavenumbers are with the slab held still, so by the reduced mass the stretch of a bond to one of its atoms is too low, by up to about half where that atom is much the lighter. Reactants and products are each at their lowest found, and apart, from runs that aren't among those timed here. Atoms count as bonded within 1.22 times the sum of their covalent radii plus 0.1 Å, and hollows of different stacking aren't told apart.", "search": "The learned potential PET-MAD began 18 scans and 40 guesses with the bonds half made, and refined the lowest, which it also tried at 24 other places. Another learned potential climbed from 32 copies of the lowest tops. DFT tried 1 of the lowest paths, and a lower one may exist. Moves between sites and conformers are taken to be faster than the step. One calculator jumped between all these structures, which is the likely cause of any warning on its trajectory's energy.", "known_errors": ["Against 15 barriers of small molecules on Ru, Rh, Ir and NiAl, derived from measurements (three are those of functionals that match molecular beams, one of them RPBE), the mean absolute error was 0.41 eV (46% of the mean size) in rev-vdW-DF2, 0.50 (55%) in r²SCAN+rVV10, 0.35 (39%) in optB88-vdW and 0.16 (18%) in RPBE. On average rev-vdW-DF2 put the 7 from the gas 0.56 eV (77%) too low, the 5 splittings on the surface 0.29 eV (31%) too low and the 3 recombinations 0.28 eV (22%) too high. In rev-vdW-DF2, 29 differences between them of over 0.2 eV (0.87 on average) were 58% off, and 86% had the right sign. So rev-vdW-DF2 missed our pass mark (0.2 eV and 25%, with differences under 50% off and 85% right in sign). RPBE met it. Trends between faces are barely tested. No measured case had a halogen, a precursor or a large ligand, or was on Mo or a silicide.", "A random 162 steps were searched again on PET-MAD alone, about three times as hard and from another seed. In rev-vdW-DF2 its top was over 0.1 eV lower (about 14% of a typical barrier) in 24, and that much higher in 11. Only 10 of the lower ones were converged saddles that lead to the products, and those were at most 0.5 eV lower.", "As a test of the program alone, VASP made r²SCAN+rVV10 single points on the same structures for 1099 steps of smaller fragments without spin. Its barriers differed from our DFT code's by a mean 0.004 eV (0.6% of their mean size), and by at most 0.03."], "outcome": "The top is a saddle that was converged on DFT's forces, with a negative curvature along its mode. DFT relaxations from its two sides gave the structures before and after it. Those could stop at 0.05 eV/Å, so either may be a shelf and no true minimum.", "top_above_the_reactants_eV": {"rev-vdW-DF2": 1.02, "r²SCAN+rVV10": 1.05, "optB88-vdW": 1.1, "RPBE": 1.25, "range": "0.23 eV, 21% of their mean size (0.08 eV without RPBE)"}, "reaction_energy_eV": {"rev-vdW-DF2": 0.69, "r²SCAN+rVV10": 0.91, "optB88-vdW": 0.68, "RPBE": 0.83, "range": "0.23 eV, 30% of their mean size (0.23 eV without RPBE)", "signs": "agree"}, "rates": {"about": "By transition-state theory, at kT/h over the highest in free energy of the top and the two sides, with no tunnelling, diffusion or count of equivalent paths. Where two fragments meet, a constant is per site, and is to be multiplied by both coverages. The adsorbate's atoms vibrate harmonically on a rigid slab, with imaginary modes and those under 50 cm⁻¹ raised to that, which understates the entropy of what is loosely bound.", "°C": [200, 300, 400], "forward": {"rev-vdW-DF2_zero_point_change_to_the_top_eV": -0.16, "rev-vdW-DF2_prefactor_over_the_top_at_300_°C_per_s": "3.2e+12", "log10_rate_constant_per_s": {"rev-vdW-DF2": [3.2, 4.9, 6.1], "r²SCAN+rVV10": [2.9, 4.6, 5.8], "optB88-vdW": [2.4, 4.2, 5.5], "RPBE": [0.8, 2.8, 4.3], "range": [2.4, 2.1, 1.8], "range_without_RPBE": [0.8, 0.7, 0.6]}}, "backward": {"rev-vdW-DF2_zero_point_change_to_the_top_eV": -0.01, "rev-vdW-DF2_prefactor_over_the_top_at_300_°C_per_s": "7.3e+12", "log10_rate_constant_per_s": {"rev-vdW-DF2": [9.4, 10.0, 10.4], "r²SCAN+rVV10": [11.4, 11.7, 11.9], "optB88-vdW": [8.5, 9.3, 9.8], "RPBE": [8.5, 9.3, 9.8], "range": [2.9, 2.4, 2.1], "range_without_RPBE": [2.9, 2.4, 2.1]}}}, "in_rev-vdW-DF2": {"apart": {"CHNH*": "C to 1 Al; N to 1 Al", "CNH*": "C to 4 Al and 1 Ru; N to 2 Al", "H*": "H to 1 Al"}, "along_the_path": {"before": {"eV_against_the_top_on_the_structures_mesh": -0.83, "parting_C1–H2_Å": 1.13, "bonded": "C to 2 Al and 1 Ru; N to 2 Al"}, "top": {"eV_against_the_top_on_the_structures_mesh": 0.0, "parting_C1–H2_Å": 1.9, "bonded": "C to 4 Al and 1 Ru; H to 1 Al; N to 2 Al"}, "after": {"eV_against_the_top_on_the_structures_mesh": -0.11, "parting_C1–H2_Å": 2.58, "bonded": "C to 4 Al and 1 Ru; H to 1 Al; N to 2 Al"}}, "at_the_top": {"bonds_to_the_slab_Å": {"C1–Al(s)": [1.97, 2.31, 2.32, 2.52], "C1–Ru(s)": [2.12], "H2–Al(s)": [1.65], "N3–Al(s)": [2.04, 2.1]}, "own_bonds_Å": {"C1–N3": 1.41, "N3–H4": 1.03}, "bader_charge_e": -2.38, "bader_charges_e": {"C1": -0.67, "H2": -0.58, "N3": -1.47, "H4": 0.34}, "work_function_eV": {"clean": 3.36, "with_it": 3.5}, "d_band_centre_of_the_bonded_atoms_when_clean_eV": -1.24, "largest_move_of_a_slab_atom_Å": 0.18, "wavenumbers_cm-1": "570i 260 336 380 480 520 654 811 1098 1171 1627 3274", "structure_Å": "C1 0.00 0.00 0.85; H2 -1.69 -0.10 1.72; N3 0.51 1.14 1.50; H4 0.61 1.07 2.53; Ru(s) -0.11 0.32 -1.24; Al(s) -0.37 2.39 0.15; Al(s) 2.01 0.85 0.07; Al(s) -2.20 -0.11 0.15; Al(s) 0.35 -1.80 0.15"}}, "run_times": ["a search for a fragment's poses with the learned potential PET-MAD (88 atoms): 147 s on 16 vCPUs (AMD EPYC).", "a search for a step's saddles with the learned potential PET-MAD (88 atoms): 732 s on 16 vCPUs (AMD EPYC).", "rev-vdW-DF2 search for a saddle and its ends in our DFT code, with the learned potential PET-MAD choosing the steps (88 atoms): 389 s on 16 vCPUs (AMD EPYC).", "rev-vdW-DF2 relaxation of a slab in our DFT code (84 atoms): 28 s on 16 vCPUs (AMD EPYC).", "rev-vdW-DF2 single point on a slab in our DFT code, with a search for lower electronic states, 3 runs (84 to 88 atoms): 19 to 293 s each on 16 vCPUs (AMD EPYC).", "r²SCAN+rVV10 single point on a slab in our DFT code, with a search for lower electronic states, 2 runs (84 to 88 atoms): 89 to 176 s each on 16 vCPUs (AMD EPYC).", "optB88-vdW single point on a slab in our DFT code, with a search for lower electronic states, 2 runs (84 to 88 atoms): 42 to 57 s each on 16 vCPUs (AMD EPYC).", "RPBE single point on a slab in our DFT code, with a search for lower electronic states, 2 runs (84 to 88 atoms): 21 to 40 s each on 16 vCPUs (AMD EPYC).", "searches for saddles and their ends with a learned potential, and not DFT (88 atoms): 5 s on one shared H100.", "rev-vdW-DF2 force constants of an adsorbate by finite differences in our DFT code (88 atoms): 364 s on 16 vCPUs (AMD EPYC)."]}